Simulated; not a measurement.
{"material": "Sc₅Sn₃ on 3C-SiC(110)", "family": "contacts to silicon carbide", "design": {"semiconductor": "3C-SiC", "face": "(110)", "contact": "Sc5Sn3"}, "name": "Sc₅Sn₃ on 3C-SiC(110)", "semiconductor": "3C-SiC", "semiconductor_face": "(110)", "contact": "Sc5Sn3", "contact_structure": "relaxed from COD 8104090", "contact_space_group": "P6_3/mcm", "spin": "none, so any magnetic order is left out", "terminating_element": null, "segregated_element": null, "method": "Periodic cells of alternating semiconductor and contact, each with two interfaces and its own orientation of the contact, which takes the strain. The learned potential PET-MAD chose each cell's endings and arrangement. Our DFT code then relaxed all but the semiconductor's middle in r²SCAN (PAW, 480 eV). A barrier joins r²SCAN's Fermi level to the bulk's HSE06 band edges through the electrostatic potential in that middle, with spin–orbit coupling in the valence edge. It and the interface energy are means of the cell's two interfaces. The interface energy is against the bulk semiconductor and the strained contact, whose strain energy is the learned potential's, at the chemical potentials given, which are in the middle of any range that is left free, and against the pure element for any added atoms. That with no reservoir has each cell at the potentials that favour it least, of those that the two crystals allow. A relaxation has settled once its forces are under 0.12 eV/Å and the next step promises under 0.03 eV, or once they are under 0.35 eV/Å and two steps have gained under 0.03 eV.", "check_against_measurements": {"summary": "This method failed its comparison with measurements on such contacts. Against 8 published barriers of cleanly laid or reacted contacts on bare 6H-SiC, it was 0.39 eV off (root mean square), and 0.18 eV too high on average. Seven more, on oxygen-covered 3C-SiC, were 0.71 eV too low. Over all 15, the difference between two contacts was 0.51 eV off, which is worse than the 0.41 eV of predicting none, and had the right sign in only 12 of 23 pairs that differ by 0.2 eV or more. Most compounds, and interface energies, are unchecked. The calculated gaps are 0.11 to 0.14 eV under the measured ones in Hara's thesis (Kyoto University). So these values are this method's, and aren't known to be a real contact's.", "properties": {}}, "notes": ["with one cell, the barrier is that of the arrangement found, and another search could give a different one", "every interface is clean and at 0 K; the search lets the outer 3 to 4 Å of each crystal mix, which for a reactive metal can take up most or all of the contact, as that may be only 11 Å thick", "the search is short and can miss the lowest arrangement, and the barriers have no image lowering or band bending", "the k-mesh is shifted to leave out the zone's centre, so states at a band's very edge aren't sampled; a negative barrier means that the Fermi level lies in the band, and its size is rough", "VASP supplied the band edges' small steps from the k-mesh to the true extrema, and the spin–orbit shift"], "electron_barrier_eV": 0.39, "hole_barrier_eV": 1.83, "hse06_band_gap_eV": 2.22, "interface_energy_J_per_m2": 1.65, "interface_energy_with_no_reservoir_J_per_m2": 2.1, "values_are": "means over the cells", "cells_without_a_result": 0, "barrier_standard_error_eV": 0.27, "barrier_standard_error_is": "from the 0.27 eV by which such a contact's cells usually scatter", "chemical_potentials_against_the_elements_eV": {"Si": -0.36, "C": -0.36, "Sc": -0.66, "Sn": -1.1}, "cells": [{"contact_face": "(10-10)", "contact_strains_percent": [3.4, 1.0], "area_angstrom2": 53.6, "formula": "C48Sc24Si49Sn12", "electron_barrier_eV": 0.39, "hole_barrier_eV": 1.83, "interface_energy_J_per_m2": 1.65, "rough_electron_barriers_at_the_semiconductors_upper_and_lower_faces_from_the_field_in_its_middle_eV": [0.13, 0.65], "k_mesh": [4, 4, 1], "largest_force_eV_per_angstrom": 0.042, "relaxation_settled": true, "thickest_mixed_layer_angstrom": 0.0, "contact_atoms": 36, "contact_atoms_over_3.6_angstrom_from_the_semiconductors": 25, "structure_from_the_learned_potential": {"lattice_angstrom": [[6.157, 0.0, 0.0], [0.0, 8.707, 0.0], [1.464, 1.895, 35.085]], "species": ["Sc", "Sc", "Sn", "Sn", "Sn", "Sn", "Sc", "Sc", "Sc", "Sc", "C", "C", "Si", "C", "Si", "Si", "C", "Si", "Si", "Si", "C", "C", "Si", "C", "C", "Si", "Si", "C", "Si", "C", "Si", "C", "Si", "C", "Si", "C", "Si", "C", "Si", "C", "Si", "C", "Si", "C", "Si", "C", "Si", "C", "Si", "C", "Si", "C", "Si", "C", "Si", "C", "Si", "C", "Si", "C", "Si", "C", "Si", "C", "Si", "C", "Si", "C", "Si", "C", "Si", "C", "Si", "C", "Si", "C", "Si", "C", "Si", "C", "Si", "C", "Si", "C", "Si", "C", "Si", "C", "Si", "C", "C", "C", "Si", "Si", "Si", "Si", "C", "C", "Si", "Si", "C", "C", "C", "C", "Si", "Si", "Si", "Sc", "Sc", "Sc", "Sc", "Sn", "Sc", "Sc", "Sn", "Sc", "Sc", "Sc", "Sc", "Sn", "Sn", "Sn", "Sn", "Sc", "Sc", "Sc", "Sc", "Sn", "Sn", "Sc", "Sc", "Sc", "Sc"], "cartesian_positions_angstrom": [[1.606, 8.27, -13.173], [4.702, 8.252, -13.174], [3.14, 5.496, -12.768], [0.046, 2.251, -12.62], [0.079, 6.463, -11.262], [3.17, 1.388, -11.125], [3.143, 7.192, -10.496], [1.592, 4.0, -10.381], [4.639, 4.065, -10.34], [0.064, 0.594, -10.132], [0.003, 3.226, -8.619], [3.085, 3.308, -8.533], [4.57, 2.17, -8.427], [6.15, 7.7, -8.44], [1.489, 6.612, -8.429], [1.597, 2.18, -8.416], [3.075, 7.609, -8.421], [4.666, 6.596, -8.411], [0.0, 4.318, -6.99], [3.079, 4.367, -6.98], [1.523, 5.421, -6.959], [4.634, 5.419, -6.942], [3.077, 8.682, -6.926], [4.605, 1.084, -6.905], [1.551, 1.084, -6.9], [6.156, 0.01, -6.912], [4.624, 6.523, -5.386], [3.078, 3.284, -5.406], [4.611, 2.194, -5.377], [3.079, 7.606, -5.383], [1.534, 6.522, -5.39], [6.157, 3.267, -5.412], [1.546, 2.193, -5.374], [6.158, 7.618, -5.38], [0.0, 0.0, -3.848], [4.618, 5.442, -3.848], [0.0, 4.354, -3.848], [4.618, 1.088, -3.848], [3.079, 0.0, -3.848], [1.539, 5.442, -3.848], [3.079, 4.354, -3.848], [1.539, 1.088, -3.848], [1.539, 2.177, -2.309], [0.0, 7.619, -2.309], [1.539, 6.531, -2.309], [0.0, 3.265, -2.309], [4.618, 2.177, -2.309], [3.079, 7.619, -2.309], [4.618, 6.531, -2.309], [3.079, 3.265, -2.309], [3.079, 4.354, -0.77], [1.539, 1.088, -0.77], [3.079, 0.0, -0.77], [1.539, 5.442, -0.77], [6.157, 4.354, -0.77], [4.618, 1.088, -0.77], [6.157, 0.0, -0.77], [4.618, 5.442, -0.77], [4.618, 6.531, 0.77], [3.079, 3.265, 0.77], [4.618, 2.177, 0.77], [3.079, 7.619, 0.77], [1.539, 6.531, 0.77], [0.0, 3.265, 0.77], [1.539, 2.177, 0.77], [0.0, 7.619, 0.77], [0.0, 0.0, 2.309], [4.618, 5.442, 2.309], [0.0, 4.354, 2.309], [4.618, 1.088, 2.309], [3.079, 0.0, 2.309], [1.539, 5.442, 2.309], [3.079, 4.354, 2.309], [1.539, 1.088, 2.309], [1.539, 2.177, 3.848], [0.0, 7.619, 3.848], [1.539, 6.531, 3.848], [0.0, 3.265, 3.848], [4.618, 2.177, 3.848], [3.079, 7.619, 3.848], [4.618, 6.531, 3.848], [3.079, 3.265, 3.848], [3.084, 4.381, 5.355], [1.54, 1.067, 5.386], [3.066, -0.025, 5.411], [1.539, 5.464, 5.415], [-0.006, 4.381, 5.356], [4.618, 1.035, 5.383], [0.014, -0.025, 5.411], [4.618, 5.481, 5.408], [3.094, 3.228, 6.816], [6.142, 3.228, 6.817], [4.617, 2.137, 6.872], [1.538, 2.176, 6.899], [4.618, 6.576, 6.976], [1.539, 6.495, 7.008], [0.018, 7.63, 7.044], [3.059, 7.629, 7.045], [3.179, 4.232, 8.347], [6.06, 4.23, 8.351], [4.62, 5.46, 8.466], [1.537, 1.264, 8.501], [4.614, 1.184, 8.522], [1.542, 5.253, 8.566], [3.014, 0.146, 8.578], [0.06, 0.147, 8.578], [4.612, 2.733, 9.694], [3.063, 6.353, 9.967], [0.015, 6.354, 9.966], [1.535, 2.69, 10.304], [4.618, 0.391, 10.888], [1.537, 4.939, 12.268], [1.536, 8.17, 12.188], [4.612, 3.554, 12.291], [4.618, 6.71, 12.444], [1.539, 2.461, 13.918], [4.614, 0.41, 14.136], [3.066, 5.772, 14.761], [6.17, 5.775, 14.761], [4.619, 3.159, 15.139], [1.538, 8.444, 15.101], [1.539, 4.045, 16.688], [4.616, 7.488, 16.701], [6.158, 1.428, 17.1], [3.076, 1.429, 17.1], [1.538, 6.8, 17.771], [4.614, 4.764, 17.806], [1.538, 0.459, 19.5], [4.619, 2.381, 19.506], [4.615, 7.884, 19.525], [1.53, 3.682, 19.571], [1.538, 6.777, 21.214], [4.606, 4.735, 21.253]]}, "structure_relaxed_in_r2scan": {"lattice_angstrom": [[6.157, 0.0, 0.0], [0.0, 8.707, 0.0], [1.509, 1.83, 35.102]], "species": ["Sc", "Sc", "Sn", "Sn", "Sn", "Sn", "Sc", "Sc", "Sc", "Sc", "C", "C", "Si", "C", "Si", "Si", "C", "Si", "Si", "Si", "C", "C", "Si", "C", "C", "Si", "Si", "C", "Si", "C", "Si", "C", "Si", "C", "Si", "C", "Si", "C", "Si", "C", "Si", "C", "Si", "C", "Si", "C", "Si", "C", "Si", "C", "Si", "C", "Si", "C", "Si", "C", "Si", "C", "Si", "C", "Si", "C", "Si", "C", "Si", "C", "Si", "C", "Si", "C", "Si", "C", "Si", "C", "Si", "C", "Si", "C", "Si", "C", "Si", "C", "Si", "C", "Si", "C", "Si", "C", "Si", "C", "C", "C", "Si", "Si", "Si", "Si", "C", "C", "Si", "Si", "C", "C", "C", "C", "Si", "Si", "Si", "Sc", "Sc", "Sc", "Sc", "Sn", "Sc", "Sc", "Sn", "Sc", "Sc", "Sc", "Sc", "Sn", "Sn", "Sn", "Sn", "Sc", "Sc", "Sc", "Sc", "Sn", "Sn", "Sc", "Sc", "Sc", "Sc"], "cartesian_positions_angstrom": [[1.551, 8.332, -13.182], [4.657, 8.318, -13.184], [3.096, 5.592, -12.739], [0.015, 2.285, -12.588], [0.028, 6.554, -11.341], [3.111, 1.438, -11.168], [3.1, 7.282, -10.451], [1.567, 4.085, -10.361], [4.617, 4.11, -10.34], [0.021, 0.606, -10.076], [0.006, 3.231, -8.627], [3.085, 3.338, -8.534], [4.554, 2.185, -8.425], [6.162, 7.677, -8.444], [1.507, 6.57, -8.45], [1.615, 2.187, -8.423], [3.085, 7.596, -8.387], [4.664, 6.565, -8.444], [0.006, 4.318, -6.975], [3.083, 4.374, -6.961], [1.524, 5.415, -6.939], [4.643, 5.414, -6.933], [3.082, 8.683, -6.931], [4.611, 1.089, -6.912], [1.553, 1.088, -6.91], [6.16, -0.0, -6.927], [4.626, 6.524, -5.394], [3.081, 3.279, -5.398], [4.613, 2.188, -5.38], [3.081, 7.612, -5.378], [1.536, 6.524, -5.395], [6.16, 3.257, -5.404], [1.548, 2.188, -5.38], [6.159, 7.623, -5.379], [0.0, 0.0, -3.848], [4.618, 5.442, -3.848], [0.0, 4.354, -3.848], [4.618, 1.088, -3.848], [3.079, 0.0, -3.848], [1.539, 5.442, -3.848], [3.079, 4.354, -3.848], [1.539, 1.088, -3.848], [1.539, 2.177, -2.309], [0.0, 7.619, -2.309], [1.539, 6.531, -2.309], [0.0, 3.265, -2.309], [4.618, 2.177, -2.309], [3.079, 7.619, -2.309], [4.618, 6.531, -2.309], [3.079, 3.265, -2.309], [3.079, 4.354, -0.77], [1.539, 1.088, -0.77], [3.079, 0.0, -0.77], [1.539, 5.442, -0.77], [6.157, 4.354, -0.77], [4.618, 1.088, -0.77], [6.157, 0.0, -0.77], [4.618, 5.442, -0.77], [4.618, 6.531, 0.77], [3.079, 3.265, 0.77], [4.618, 2.177, 0.77], [3.079, 7.619, 0.77], [1.539, 6.531, 0.77], [0.0, 3.265, 0.77], [1.539, 2.177, 0.77], [0.0, 7.619, 0.77], [0.0, 0.0, 2.309], [4.618, 5.442, 2.309], [0.0, 4.354, 2.309], [4.618, 1.088, 2.309], [3.079, 0.0, 2.309], [1.539, 5.442, 2.309], [3.079, 4.354, 2.309], [1.539, 1.088, 2.309], [1.539, 2.177, 3.848], [0.0, 7.619, 3.848], [1.539, 6.531, 3.848], [0.0, 3.265, 3.848], [4.618, 2.177, 3.848], [3.079, 7.619, 3.848], [4.618, 6.531, 3.848], [3.079, 3.265, 3.848], [3.084, 4.377, 5.358], [1.539, 1.074, 5.386], [3.062, -0.022, 5.412], [1.539, 5.458, 5.408], [-0.006, 4.377, 5.358], [4.618, 1.042, 5.391], [0.016, -0.022, 5.412], [4.618, 5.48, 5.402], [3.089, 3.235, 6.82], [6.146, 3.235, 6.82], [4.618, 2.145, 6.888], [1.539, 2.18, 6.907], [4.618, 6.577, 6.978], [1.539, 6.492, 7.0], [0.021, 7.631, 7.022], [3.058, 7.631, 7.022], [3.195, 4.223, 8.361], [6.04, 4.223, 8.361], [4.617, 5.469, 8.465], [1.539, 1.262, 8.507], [4.617, 1.2, 8.548], [1.539, 5.269, 8.568], [3.01, 0.11, 8.592], [0.067, 0.111, 8.591], [4.616, 2.777, 9.691], [3.068, 6.367, 9.96], [0.009, 6.367, 9.959], [1.537, 2.639, 10.344], [4.617, 0.383, 10.767], [1.538, 4.973, 12.275], [1.538, 8.185, 12.267], [4.616, 3.58, 12.289], [4.616, 6.713, 12.432], [1.537, 2.48, 13.957], [4.616, 0.415, 14.133], [3.068, 5.78, 14.781], [6.163, 5.78, 14.781], [4.616, 3.166, 15.144], [1.537, 8.442, 15.133], [1.536, 4.054, 16.698], [4.615, 7.51, 16.705], [6.154, 1.436, 17.11], [3.076, 1.438, 17.109], [1.536, 6.805, 17.816], [4.614, 4.78, 17.821], [1.538, 0.494, 19.509], [4.614, 2.368, 19.513], [4.615, 7.879, 19.54], [1.533, 3.676, 19.592], [1.534, 6.785, 21.247], [4.614, 4.729, 21.295]]}}], "notes_on_the_results": {"notes": ["the search could add or remove atoms at the chemical potentials given, as if from a reservoir, and the interface energy includes what that gained; had the two crystals been their only source, with pure elements left over, the same cells would give 2.10 J/m², or less if those elements reacted in turn"]}, "run_times": ["structure search with the learned potential PET-MAD (133 atoms): 637 s on 16 vCPUs (AMD EPYC).", "r²SCAN relaxation in our DFT code (133 atoms): 90 s on 16 vCPUs (AMD EPYC).", "r²SCAN single point in our DFT code (133 atoms): 217 s on 16 vCPUs (AMD EPYC)."]}